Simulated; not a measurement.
{"formula": "SrLaAsS", "space_group": "R3m", "property": "band gap", "method": {"name": "HSE06, without phonons or spin–orbit coupling, but for the values that name the coupling", "program": "dft", "known_error": "In our tests on 150 semiconductors to which it gave 1 to 4 eV, HSE06 missed the measured gap by 0.3 eV on average, and was up to about 1 eV too narrow in ionic ones."}, "notes": ["In our tests on 16 gaps under 4 eV, HSE06 with the coupling was 0.2 eV narrower than measured on average, and it can be 1 eV narrower in an ionic crystal.", "Coordinates of k are in the reciprocal axes of the conventional cell."], "structure": {"cell": {"a": 4.339, "c": 21.114}, "sites": [["Sr", "3a", 0, 0, 0], ["La", "3a", 0, 0, 0.4989], ["As", "3a", 0, 0, 0.7552], ["S", "3a", 0, 0, 0.2475]], "relaxed_in": "r²SCAN+rVV10", "starting_structure": "a calculated one from the Alexandria database"}, "values": {"band_gap_eV": 1.26, "gap_type": "indirect", "valence_top_at": "Γ", "conduction_bottom_at": "zone-boundary point k = (0, 0.5, 1)", "least_direct_gap_eV": 1.59, "least_direct_gap_at": "zone-boundary point k = (0, 0.5, 1)", "band_gap_with_spin_orbit_eV": 1.19}, "ground_state": {"method": "r²SCAN+rVV10", "program": "dft", "energy_above_hull_meV_per_atom": 75, "band_gap_eV": 0.98, "magnetic_order": "none"}, "notes_on_the_results": {"notes": ["The gap with spin–orbit coupling is HSE06's, less the 0.07 eV that the coupling takes from the gap in r²SCAN on this structure."]}, "run_times": {"this_property": ["HSE06 single point with band energies (4 atoms, 196 k-points, bands at 2 k-points): 23 s on 16 vCPUs (AMD EPYC).", "r²SCAN single point, 2 runs (4 atoms): 5 s (108 k-points) and 8 s (392 k-points) on 4 vCPUs (AMD EPYC).", "r²SCAN single point with band energies, 2 runs (4 atoms, 108 k-points): 6 s (bands at 8 k-points) and 7 s (bands at 68 k-points) on 4 vCPUs (AMD EPYC).", "r²SCAN+SOC single point with band energies (4 atoms, 108 k-points, with a search for the band edges over many further k-points): 11 s on 16 vCPUs (AMD EPYC).", "Together these used 11 vCPU-minutes.", "Of these, the runs added for a study of the band edges with spin–orbit coupling (methods run: r²SCAN, r²SCAN+SOC) used 4.7 vCPU-minutes.", "A calculation may also rest on runs that weren't added for it."]}}